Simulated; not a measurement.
{"formula": "BaSnVF6", "space_group": "P1", "property": "effective masses", "method": {"name": "r²SCAN+U without spin–orbit coupling or phonons, as the bare bands' conductivity masses, averaged over each edge's carriers at 300 K", "program": "The DFT code and BoltzTraP2 26.3.1"}, "notes": ["A carrier's mass is the harmonic mean over directions.", "The distance to the next band is the least at one k-point, among the states within 0.1 eV of the edge.", "A density-of-states mass is that of one band with both spins which would hold as many carriers.", "Spin–orbit coupling on its heavy atoms can change the masses markedly.", "The moments are held in their order, which a real crystal may have lost at 300 K. Another order, even of nearly the same energy, can halve or double a heavy mass.", "Values are capped at 50 mₑ. A heavier mass is only rough, and the interpolation's noise can make it far too light.", "These masses can depend strongly on the U, and with the same U two codes differed by a quarter in one of our tests. Real carriers in such a crystal may hop as small polarons, which are left out.", "Coordinates of k are in the reciprocal axes of the conventional cell.", "The remaining notes are on the crystal's structure and ground state.", "In our tests on five chlorides and bromides, the gap in r²SCAN with a U was up to 1.5 eV too narrow. We have tested no fluoride, whose gap may be several eV too narrow.", "r²SCAN+U can choose the wrong magnetic order, or give one to a crystal that really has none."], "caution": "Some of these results are doubtful; see the notes after them.", "values": {"electron_mass_mₑ": 1.3, "electron_masses_by_direction_mₑ": {"at 8° from b": 0.76, "at 11° from the normal to the ab plane": 1.3, "at 10° from a": 4.6}, "electron_density_of_states_mass_mₑ": 1.2, "effective_density_of_conduction_states_at_300_K_per_cm3": 3.5e+19, "conduction_bottom_at": "zone-boundary point k = (0, 0.5, 0.5)", "distance_to_the_next_conduction_band_of_its_spin_eV": 0.87, "distance_to_the_conduction_bottom_of_the_other_spin_eV": 0.02, "hole_mass_mₑ": "over 50", "hole_masses_by_direction_mₑ": {"at 9° from [01−1]": "over 50", "at 20° from a": "over 50", "at 5° from [1−1−1]": "over 50"}, "hole_density_of_states_mass_mₑ": 29, "effective_density_of_valence_states_at_300_K_per_cm3": 4e+21, "valence_top_at": "zone-boundary point k = (0.5, 0, −0.5)", "distance_to_the_next_valence_band_of_its_spin_eV": 0.03, "distance_to_the_valence_top_of_the_other_spin_eV": 2.69}, "structure": {"cell": {"a": 4.903, "b": 5.563, "c": 5.716, "alpha": 62.81, "beta": 86.71, "gamma": 82.53}, "sites": [["Ba", "1a", 0, 0, 0], ["Sn", "1a", 0.435, 0.3282, 0.3649], ["V", "1a", 0.7036, 0.6848, 0.6215], ["F", "1a", 0.0441, 0.4968, 0.5061], ["F", "1a", 0.3715, 0.9191, 0.689], ["F", "1a", 0.5175, 0.803, 0.2584], ["F", "1a", 0.5447, 0.3201, 0.7278], ["F", "1a", 0.8524, 0.0563, 0.4639], ["F", "1a", 0.892, 0.5441, 0.9751]], "relaxed_in": "r²SCAN+U (U = 1 eV on V)", "starting_structure": "a calculated one from the Alexandria database"}, "ground_state": {"method": "r²SCAN+U", "program": "dft", "energy_above_hull_meV_per_atom": 107, "magnetic_order": "ferromagnetic", "kind_of_order_is_decided_in_this_method": false}, "notes_on_the_results": {"notes": ["Holes, whose edge lies at the zone-boundary point k = (0.5, 0, −0.5): 84 mₑ at 9° from [01−1], 350 at 20° from a and 400 at 5° from [1−1−1], with a harmonic mean of 170. Their density-of-states mass, that of one band with both spins which would hold as many carriers as all their valleys do, is 29.3 mₑ. At the edge's own wavevector, the next band of its spin lies 0.09 eV lower. Among the states within 0.1 eV of the edge, that vertical distance falls to about 0.03 eV. The other spin's edge lies about 2.69 eV lower.", "The remaining notes are on the crystal's structure and ground state.", "The magnetic order is undecided, since the lowest states are too close to rank with confidence."], "on_the_method": {"known_error": "We have no test on magnets or on bands as narrow as its holes', whose masses depend strongly on the functional and the U, and whose real carriers often hop as small polarons."}}, "run_times": {"this_property": ["r²SCAN+U single point with band energies, 6 runs (9 atoms, 336 k-points, spin-polarised): from 25 s (bands at 1 k-point) to 49 s (bands at 197 k-points) on 16 vCPUs (AMD EPYC), summing to 3.8 min.", "BoltzTraP2, band interpolation and Boltzmann transport (9 atoms, 5 bands, 712 irreducible k-points): 15 s on 4 vCPUs (AMD EPYC).", "Together these used 62 vCPU-minutes."]}}